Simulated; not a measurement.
{"formula": "Zr4PtC2", "space_group": "Cmcm", "property": "orbital make-up of the electronic states", "method": {"name": "r²SCAN, with Löwdin's projections of the states", "program": "our DFT code", "known_error": "In our tests on 61 crystals, our DFT code and VASP agreed within 0.05 eV on a centre and 1 point on a share nine times in ten, but another choice of orbitals often changes a share by 10 to 60% of itself, and typically moves a centre by 0.1 eV, or by 0.3 for an early metal's d and 0.7 for a metal's p."}, "notes": ["Our DFT code projects the states on free atoms' orbitals, made orthogonal by Löwdin's method, and our own script averages over energy, so counts and shares are approximate.", "A shell's centre is the mean energy of the middle 80% of its filled states, over all its element's atoms, and its marks are the means around their 10% and 90% points. Its count includes its share of the bonds, so a formally empty shell has one too.", "Energies are from the Fermi level, and states are counted down to −12 eV, or −17 for Zr 4d and C 2p. A shell may have gaps between its marks, so its centre is a mean and needn't be a level. Weight in a distant band can pull a mark far out, and the centre too.", "Densities of states are of both spins, and are converged to about 5%, except beside narrow peaks and in dips. Those at the Fermi level are averaged over about 0.1 eV, so beside a steep edge they take in its tail.", "The rest of the states lies in shells that aren't named, such as most elements' outer s, or in no orbital, as between the atoms. Most metals' empty p shells aren't projected on, so their neighbours' counts and shares take in part of that weight.", "These states are calculated without spin–orbit coupling, which would split Pt 5d."], "values": {"filled_shells": {"Zr 4d": {"electrons_per_atom": 2.9, "centre_eV": -2.49, "lower_mark_eV": null, "upper_mark_eV": -0.5}, "Pt 5d": {"electrons_per_atom": 8.8, "centre_eV": -4.06, "lower_mark_eV": -4.8, "upper_mark_eV": -2.8}, "C 2p": {"electrons_per_atom": 3.3, "centre_eV": -2.86, "lower_mark_eV": -4.4, "upper_mark_eV": -1.7}}, "states_at_the_fermi_level_per_eV_per_atom": 0.43, "mean_states_per_eV_per_atom_in_ranges_from_the_fermi_level": {"−1.5 to 0 eV": 0.56, "−0.3 to 0 eV": 0.44, "0 to 0.3 eV": 0.5, "0 to 1.5 eV": 0.47}, "shares_at_the_fermi_level_percent": {"Zr 4d": 72, "Pt 5d": 7, "C 2p": 7, "the rest": 13}, "states_at_the_fermi_level_per_eV_per_atom_of_its_element": {"Zr 4d": 0.54, "Pt 5d": 0.22, "C 2p": 0.11}}, "structure": {"cell": {"a": 3.392, "b": 11.308, "c": 12.021}, "sites": [["Zr", "4a", 0, 0, 0], ["Zr", "4c", 0, 0.4289, 0.25], ["Zr", "8f", 0, 0.2665, 0.6075], ["Pt", "4c", 0, 0.1093, 0.25], ["C", "8f", 0, 0.3647, 0.0589]], "relaxed_in": "r²SCAN", "starting_structure": "a calculated one from the Alexandria database"}, "ground_state": {"method": "r²SCAN", "program": "our DFT code", "energy_above_hull_meV_per_atom": 30, "magnetic_order": "none"}, "notes_on_the_results": {"notes": ["Part of Zr 4d lies far down, among the s bands, which pull its lower mark down to −6.6 eV, so that isn't given as a value.", "Within 1.5 eV of the Fermi level the density of states, per eV and atom and averaged over about 0.1 eV, is highest (0.98) at −0.65 eV. It stays above half of that from −1.18 to −0.38 eV. Within 1.5 eV of the Fermi level it is lowest (0.11) at the lower end of that range."]}, "run_times": {"this_property": ["Our DFT code, r²SCAN single point with density of states (14 atoms, 363 k-points, 2,400-point k-mesh for the density of states): 55 s on 16 vCPUs (AMD EPYC)."]}}